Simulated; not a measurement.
{"material": "P4/nmm PaAs₂(001) on Fm-3m PmPo(100)", "family": "joints between two conductors", "design": {"substrate": "PmPo", "film": "PaAs2", "fit": 1}, "method": "One abrupt interface between two stoichiometric slabs in vacuum, at 0 K, with the film strained to the substrate. Indices are on the axes of each space group's standard setting. Each crystal was relaxed beforehand in r²SCAN+rVV10 in VASP. The learned potential PET-MAD ranked its faces and endings, and with D3 chose the arrangement, and but for magnetic metals and some other magnets set the film's thinning and inner displacements and each slab's far face, which DFT holds as they are. r²SCAN+rVV10 in our DFT code (PAW, 480 eV, dipole correction) relaxed up to 6 Å on each side of the interface, and the same atoms of each slab alone, for up to three pairs of endings. The values are those of the pair with the highest work of separation less the cost of its two cuts, which is the potential's less what the bare slabs gain in DFT.", "check_against_measurements": {"summary": "The works were compared with published values for 30 pairs. The 6 pairs of solid elements, whose values rest on estimated surface energies, were 0.27 J/m² off (root mean square), but the 24 of a metal on a carbide, nitride or boride, mostly measured as liquid drops and then raised by 28% (the median by which the solid metals' calculated surface energies exceed their liquids' measured surface tensions), were 1.3 J/m² too high on average, and their differences hardly beat predicting none (1.15 against 1.26 J/m²). The work functions of 41 faces, nearly all of elements, were 0.31 eV off, and 0.11 eV too low on average. Works between other compounds, and the distance, are unchecked. About a fifth of the library was added after this comparison: most of its magnets, ordered alloys and semimetals, every crystal of over 24 atoms, and those with Pr, Nd or a noble gas.", "properties": {"work of separation": {"bar": "missed, with an error in a change of 1.18 J/m², against a bar of 0.45 and 1.44 for predicting no change", "least_change_taken_as_resolved": "1.45 J/m²"}, "contact potential": {"bar": "missed, with an error in a change of 0.41 eV, against a bar of 0.30 and 0.82 for predicting no change", "least_change_taken_as_resolved": "0.45 eV"}}}, "warnings": ["The 4f electrons of Pm are held in the core, as for a trivalent atom, by pslibrary's PAW files with an added f projector that was set by agreement with VASP.", "Nothing tests how far the two crystals would react in time, or whether this interface could be grown. Other faces, endings or oxygen contents can give very different values."], "caution": "Some of these results are doubtful; see the notes after them.", "substrate": {"formula": "PmPo", "space_group": "Fm-3m", "lattice_lengths_A": [6.436, 6.436, 6.436], "face": "(100)", "cells_in_the_ending": 1, "outer_planes_before_relaxing": "PmPo, PmPo at 3.2 Å", "on_the_relaxed_bare_face": "each element's outermost atom lies at a depth of 0.0 Å for Po and 0.8 Å for Pm", "bare_work_function_eV": 3.36}, "film": {"formula": "PaAs2", "space_group": "P4/nmm", "lattice_lengths_A": [3.998, 3.998, 8.139], "face": "(001)", "cells_in_the_ending": 1, "outer_planes_before_relaxing": "As, Pa at 0.7 Å, As₂ at 2.9 Å", "on_the_relaxed_bare_face": "each element's outermost atom lies at a depth of 0.0 Å for As and 0.8 Å for Pa", "note": "The lattice lengths are the unstrained crystal's, and the bare levels the strained film's.", "bare_work_function_eV": 4.7}, "fit": "5 cells of PaAs₂(001) on 4 of PmPo(100), with [2-10] along [011], in 82.8 Å² and 92 atoms; the film is strained by +1.8% and +1.8% in the plane and −1.2% along its normal", "values": {"work_of_separation_J_per_m2": 0.99, "shortest_distance_across_A": 2.87, "contact_potential_eV": 1.34}, "standard_errors": {}, "definitions": {"work_of_separation_J_per_m2": "The energy to part the interface into two relaxed slabs, with the film still strained.", "shortest_distance_across_A": "The shortest distance between an atom of the substrate and one of the film.", "contact_potential_eV": "The film's work function less the substrate's, on the bare faces that join."}, "search": ["the learned potential PET-MAD, with D3's dispersion, relaxed 32 placings, and has a work of separation of 1.20 J/m² for this one", "PmPo ends, before relaxing and in one cell of its face, in PmPo, PmPo at 3.2 Å", "PaAs₂ ends, before relaxing and in one cell of its face, in As, Pa at 0.7 Å, As₂ at 2.9 Å", "the potential has no spin, and was given La in place of Pm"], "other_endings": [], "bonding": "shortest distance across 2.87 Å (As–Pm, the film's atom first); contacts within 1.17 times their covalent radii and 0.7 Å of both atoms' shortest: As–Pm 10.9 per nm² at 2.87–3.50 Å, Pa–Pm 1.2 per nm² at 3.27 Å", "structure": {"cell_A": [[9.102, 0.0, 0.0], [0.0, 9.102, 0.0], [0.0, 0.0, 40.96]], "symbols": "Pm Po Pm Po Pm Po Pm Po Pm Po Pm Po Pm Po Pm Po Pm Po Pm Po Pm Po Pm Po Pm Po Pm Po Pm Po Pm Po As Pa As As Pa As As Pa As As Pa As As Pa As As Pa As As Pa As As Pa As As Pa As As Pa As As Pa As As Pa As As Pa As As Pa As As Pa As As Pa As As Pa As As Pa As As Pa As As Pa As", "substrate_atoms": 32, "positions_from_the_learned_potential_A": [[2.29, 2.28, 7.32], [0.01, 9.1, 6.72], [0.01, 0.0, 10.2], [2.28, 2.28, 10.46], [2.27, 2.27, 13.65], [0.01, 0.0, 13.67], [0.02, 9.09, 18.36], [2.3, 2.19, 16.91], [2.29, 6.83, 7.32], [0.01, 4.55, 6.72], [0.01, 4.55, 10.2], [2.28, 6.83, 10.46], [2.27, 6.84, 13.65], [0.01, 4.55, 13.72], [0.02, 4.53, 17.84], [2.21, 6.81, 16.91], [6.84, 2.28, 7.32], [4.56, 9.1, 6.72], [4.56, 0.0, 10.2], [6.83, 2.28, 10.46], [6.84, 2.27, 13.65], [4.56, 0.0, 13.72], [4.57, 9.09, 17.83], [6.92, 2.27, 16.92], [6.84, 6.83, 7.32], [4.56, 4.55, 6.72], [4.56, 4.55, 10.2], [6.83, 6.83, 10.46], [6.84, 6.84, 13.65], [4.56, 4.55, 13.69], [4.57, 4.55, 17.22], [6.84, 6.9, 16.92], [0.02, 9.08, 34.24], [2.75, 8.18, 33.52], [1.85, 0.89, 31.32], [0.93, 7.25, 31.33], [0.03, 9.08, 29.09], [2.76, 8.17, 28.43], [0.03, 9.08, 26.17], [2.76, 8.17, 25.52], [2.05, 0.97, 23.33], [1.03, 7.06, 23.34], [0.02, 9.09, 21.56], [2.72, 8.31, 20.24], [1.84, 5.44, 34.24], [4.57, 4.53, 33.52], [3.67, 6.35, 31.32], [2.75, 3.61, 31.33], [1.85, 5.44, 29.09], [4.58, 4.53, 28.43], [1.85, 5.44, 26.17], [4.58, 4.53, 25.52], [3.66, 6.29, 23.27], [2.8, 3.62, 23.27], [1.87, 5.43, 21.08], [4.57, 4.54, 20.13], [5.48, 7.26, 34.24], [8.22, 6.35, 33.52], [7.31, 8.17, 31.32], [6.39, 5.43, 31.33], [5.49, 7.26, 29.09], [8.22, 6.35, 28.43], [5.49, 7.26, 26.17], [8.22, 6.35, 25.52], [7.1, 8.07, 23.34], [6.34, 5.44, 23.27], [5.45, 7.24, 21.08], [8.34, 6.39, 20.24], [7.3, 3.62, 34.24], [0.93, 2.71, 33.52], [0.03, 4.53, 31.32], [8.21, 1.79, 31.33], [7.31, 3.62, 29.09], [0.94, 2.71, 28.43], [7.31, 3.62, 26.17], [0.93, 2.71, 25.52], [0.01, 4.52, 23.29], [8.12, 2.0, 23.34], [7.27, 3.66, 21.08], [0.8, 2.68, 20.24], [3.66, 1.8, 34.24], [6.39, 0.89, 33.52], [5.49, 2.71, 31.32], [4.57, 9.07, 31.33], [3.67, 1.8, 29.09], [6.4, 0.89, 28.43], [3.67, 1.8, 26.17], [6.4, 0.89, 25.52], [5.47, 2.75, 23.27], [4.57, 9.08, 23.29], [3.69, 1.84, 21.07], [6.43, 0.77, 20.24]], "relaxed_positions_A": [[2.29, 2.28, 7.32], [0.01, 9.1, 6.72], [0.01, 0.0, 10.2], [2.28, 2.28, 10.46], [2.28, 2.26, 13.54], [0.01, 0.0, 13.69], [0.02, 9.1, 17.95], [2.32, 2.2, 16.76], [2.29, 6.83, 7.32], [0.01, 4.55, 6.72], [0.01, 4.55, 10.2], [2.28, 6.83, 10.46], [2.27, 6.84, 13.54], [0.01, 4.55, 13.76], [0.02, 4.55, 17.61], [2.21, 6.79, 16.76], [6.84, 2.28, 7.32], [4.56, 9.1, 6.72], [4.56, 0.0, 10.2], [6.83, 2.28, 10.46], [6.85, 2.27, 13.54], [4.56, 0.0, 13.76], [4.57, 9.1, 17.61], [6.92, 2.31, 16.76], [6.84, 6.83, 7.32], [4.56, 4.55, 6.72], [4.56, 4.55, 10.2], [6.83, 6.83, 10.46], [6.84, 6.84, 13.54], [4.56, 4.55, 13.69], [4.57, 4.55, 17.13], [6.81, 6.9, 16.76], [0.02, 9.09, 34.03], [2.75, 8.18, 33.3], [1.84, 0.9, 31.11], [0.92, 7.26, 31.11], [0.02, 9.09, 28.87], [2.75, 8.18, 28.22], [0.02, 9.09, 25.95], [2.75, 8.18, 25.3], [1.96, 0.96, 23.1], [0.99, 7.15, 23.1], [0.02, 9.09, 21.22], [2.74, 8.3, 20.0], [1.84, 5.45, 34.03], [4.57, 4.54, 33.3], [3.66, 6.36, 31.11], [2.74, 3.62, 31.11], [1.84, 5.45, 28.87], [4.57, 4.54, 28.22], [1.84, 5.45, 25.95], [4.57, 4.54, 25.3], [3.69, 6.35, 23.06], [2.76, 3.66, 23.06], [1.86, 5.46, 20.9], [4.57, 4.54, 20.0], [5.48, 7.27, 34.03], [8.21, 6.36, 33.3], [7.3, 8.18, 31.11], [6.38, 5.44, 31.11], [5.48, 7.27, 28.87], [8.21, 6.36, 28.22], [5.48, 7.27, 25.95], [8.21, 6.36, 25.3], [7.18, 8.12, 23.1], [6.38, 5.43, 23.06], [5.49, 7.25, 20.89], [8.33, 6.37, 20.0], [7.3, 3.63, 34.03], [0.93, 2.72, 33.3], [0.02, 4.54, 31.11], [8.2, 1.8, 31.11], [7.3, 3.63, 28.87], [0.93, 2.72, 28.22], [7.3, 3.63, 25.95], [0.93, 2.72, 25.3], [0.02, 4.54, 23.06], [8.15, 1.94, 23.1], [7.28, 3.62, 20.9], [0.81, 2.71, 20.0], [3.66, 1.81, 34.03], [6.39, 0.9, 33.3], [5.48, 2.72, 31.11], [4.56, 9.08, 31.11], [3.66, 1.81, 28.87], [6.39, 0.9, 28.22], [3.66, 1.81, 25.95], [6.39, 0.9, 25.3], [5.46, 2.73, 23.06], [4.57, 9.09, 23.06], [3.65, 1.83, 20.9], [6.4, 0.78, 19.99]], "largest_force_eV_per_A": 0.03}, "notes_on_the_results": {"warnings": ["In the joined cell, through much of the slab of PmPo, some distances between neighbours have changed by about 0.3 Å beyond any strain, so it may no longer have the structure that is named."]}, "run_times": ["structure search with the learned potential PET-MAD and D3 (92 atoms): 137 s on 16 vCPUs (Intel Xeon).", "r²SCAN+rVV10 relaxation of a slab in our DFT code, 4 runs (32 to 92 atoms): 144 to 4,370 s each on 16 vCPUs (Intel Xeon).", "r²SCAN+rVV10 single point of a slab in our DFT code, 3 runs (32 to 92 atoms): 128 to 2,738 s each on 16 vCPUs (Intel Xeon)."]}